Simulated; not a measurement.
{"property": "core-level binding energies and their shifts (XPS)", "surface": "α-cristobalite SiO₂(101) with 4.9 single silanols per nm²", "species": "What this step leaves on the surface.", "step": "Next cycle's ligand exchange, on α-cristobalite SiO₂(101) with 4.9 single silanols per nm²: first SiCl₄ binds at O–H and loses Cl as HCl; then H₂O replaces the grafted group's Cl with OH, releasing HCl (three times); and in this step HfCl₄ binds at the grafted group's O–H and loses Cl as HCl", "equation": "Si–O–H* + HfCl₄ → Si–O–HfCl₃* + HCl", "notation": "A star marks what is bound to the surface. The atoms before a grafted atom count the surface's hydrogens that its ligands have taken, and it may be bonded to more.", "molecules": ["SiCl₄, silicon tetrachloride", "H₂O, water", "HfCl₄, hafnium tetrachloride", "HCl, hydrogen chloride"], "structure_from": "r²SCAN+rVV10 in our DFT code relaxed it, after a search with a learned potential. In that functional the step's energy is -0.56 eV, where a negative one is downhill. That doesn't show that the step occurs, and the product may have lower forms.", "series": ["Core levels after a step on α-cristobalite SiO₂(101) with 4.9 single silanols per nm²: first SiCl₄ binds at O–H and loses Cl as HCl; then H₂O replaces the grafted group's Cl with OH, releasing HCl (three times); and in this step MCl₄ binds at the grafted group's O–H and loses Cl as HCl, changing the central atom M", "Core levels after a step on α-cristobalite SiO₂(101) with 4.9 single silanols per nm²: first SiCl₄ binds at O–H and loses Cl as HCl; then H₂O replaces the grafted group's Cl with OH, releasing HCl (three times); and in this step HfL₄ binds at the grafted group's O–H and loses L as HL, changing the ligand L", "Core levels after a step on α-cristobalite SiO₂(101) with 4.9 single silanols per nm², at a grafted M–OH: HfCl₄ binds at O–H and loses Cl as HCl, changing the hydroxide or amide that is grafted beneath"], "slab": "The slab was cut from the bulk crystal, with two sheets of tetrahedra. Its lowest layers are held at the bulk's places, and their cut bonds are capped with H. Its top was annealed with the learned potential PET-MAD-S 1.6, and r²SCAN+rVV10 then chose among several forms. Here its cell has 67 O, 33 Si, 17 H, Hf and 3 Cl in all, on 1.63 nm², which makes 0.61 of the added species per nm².", "definition": "A binding energy is the energy that takes one electron out of that atom's core shell, with the other electrons relaxed and the nuclei held, as in the main line of an X-ray photoelectron spectrum (XPS). It counts from the clean face's vacuum level, with the substrate's own lines held where they are on the clean face, as spectra are aligned in practice. A measured spectrum counts from the sample's Fermi level, and so lies several eV lower, so it's the distances between the lines here, the substrate's included, that compare with one. A shift is this line less the other, so that a positive one is a higher binding energy. Its initial-state part is the change in the depth of the shell's Kohn–Sham level without a hole, and its final-state part is the rest, which is negative where the hole is better screened. Satellites, multiplets and vibrations are left out.", "method": "Plane-wave PAW DFT in VASP 6.6.1, in r²SCAN, HSE06 and PBEsol, all on that one structure, with a cutoff of 450 eV, real-space projectors, Gaussian smearing of 0.05 eV, the Γ point, and the Coulomb kernel cut off across the vacuum. The PAW files are O, Si_GW, H, Hf_sv_GW and Cl_GW. Each energy is the difference of two self-consistent total energies, with and without the hole (ΔSCF). The hole is spherical and has no spin, and the rest of the core is frozen. The runs have no spin. The electron leaves the slab. Our own classical correction turns the thin slab, with a hole in every cell, into a thick solid with one hole. It treats the hole as a charge in a layered dielectric (after Komsa and Pasquarello, Phys. Rev. Lett. 110, 095505, 2013), whose permittivity is the slab's own answer to a field in r²SCAN. With a hole the bands' fillings are held, with few or no empty bands, so VASP's warnings of too few bands and of their order are expected. The energy is minimised until a step gains under 3 meV, or for at most 16 steps (twice, if those still gain over 30), in PBEsol from the ground state's orbitals, and then in each other functional from the last one's. That aims at the state which grows out of the ground state, though where the hole pulls an empty level down, electrons can drift into it. Charges are Bader's, from critic2, and count the hole's own. They're only a rough guide to a shift, since a hole makes its atom's basin swell, and the border between two atoms of one element moves easily. So a species' gain of Bader electrons overstates what the hole draws from the slab, most of all where its atom is bonded to the surface. A bond here is a distance within about 0.4 Å of the sum of two covalent radii. For H that is 0.3 Å, so a line's fragment may be named without an H that bridges to the surface.", "scale": "The calculation gives only differences, so each functional is made to match one measured line of each element, which no shift depends on: Hf 4f7/2 at 14.2 eV from the Fermi level in hafnium (as given by the X-Ray Data Booklet), with HSE06 made to match r²SCAN on HfCl4 gas instead; Si 2p3/2 at 107.1 eV in SiH4 gas (our estimate from the 107.3 eV that Ozaki et al., 2016 give for Si 2p, which we take for the doublet's centre); Cl 2p3/2 at 207.39 eV in HCl gas (as given by Beach, 1985); O 1s at 539.9 eV in H2O gas (as given by Ozaki et al., 2016). ", "known_errors": "Our lab check was on OH, water and small molecules on oxides, half of them on TiO₂. r²SCAN missed 14 measured shifts between two lines of one element in one sample by 0.30 eV on average, or 11% of their mean size (HSE06 by 0.31 eV and PBEsol by 0.29 eV), and by 1.1 at most, and had the right sign in 14 of the 14 of 0.2 eV or more. It missed 4 distances between lines of unlike elements by 0.34 eV on average, or 0.16% (HSE06 by 0.26 eV and PBEsol by 0.53 eV), and by 0.5 at most. That met our own marks. It had no case like this one, with such a species on this sort of substrate, so these values' errors may be larger. A transition metal's own line in a compound is less sure: r²SCAN missed 6 measured shifts of Ti, Cr, Fe and Co between gases by 0.45 eV on average, or 18% (HSE06 by 0.30 eV). The scale of Hf is set in a metallic crystal, and carries over to other materials less well. On such scales r²SCAN's binding energies of gases were off from measurements by -0.1 to +0.1 eV for Sn, -1.2 to -0.3 eV for Ti, -1.1 to -0.3 eV for Cr, +0.3 to +0.4 eV for Fe and +0.2 to +0.9 eV for Co (at most 0.3%), and no other element was tested. A distance between such a line and another element's has that error too, and shifts between like compounds should be surer. On the molecules by which we chose the PAW files, r²SCAN's shifts differed on average from those of all-electron PySCF, whose whole core relaxes, by 0.04 eV for Hf (2%; 3 molecules; 0.25 eV in the final-state part alone), 0.18 eV for Si (7%; 6 molecules; 0.11 eV in the final-state part alone), 0.09 eV for Cl (3%; 7 molecules; 0.03 eV in the final-state part alone) and 0.03 eV for O (2%; 8 molecules; 0.05 eV in the final-state part alone). In tests on a few insulators and semiconductors, a line moved by 0.03 eV on average and 0.16 at most with the holes twice as far apart, at the same coverage (21 holes, in PBEsol); by 0.03 eV on average and 0.10 at most with a thicker slab (9 holes, in PBEsol); by 0.01 eV on average and 0.08 at most with a finer k-mesh (15 holes, in PBEsol); by 0.03 eV on average and 0.13 at most with a cutoff of 600 eV and exact projectors (9 holes, in r²SCAN). Between our thin slabs of one compound, the distance of the substrate's own lines from each other varies by up to about 0.4 eV (0.7 in SrTiO₃). No shift of a surface species from a free molecule was checked against measurements, and such a one also has the error of the face's vacuum level. The lines are for this coverage, and include the field of the species in the other cells. In three PBEsol tests outside metals, a quarter of the coverage moved a line by 0.14 to 0.37 eV, or 14 to 27% of the species' change to the vacuum level. A line also depends on its structure: bonds 0.02 Å shorter moved one molecule's Hf 4f by 0.22 eV.", "substrate": {"about": "Its own lines are of a hole on one atom near the clean slab's middle, which is only 4 Å under its outermost atoms, moved by their initial-state shifts to the mean of that element's atoms there.", "binding_energy_eV": {"Si 2p3/2": {"r²SCAN": 108.64, "HSE06": 108.69, "PBEsol": 108.4}, "O 1s": {"r²SCAN": 537.97, "HSE06": 537.95, "PBEsol": 537.94}}, "electronic_permittivity_in_the_slab's_middle_in_r²SCAN": 2.2, "change_of_the_vacuum_level_from_the_clean_face's_in_r²SCAN_eV": 0.37}, "lines": [{"line": "Hf 4f7/2", "atom": "Hf1", "which_is": "Hf in Cl3H2HfO3Si, bonded to O and 3 Cl, and to O of the surface", "atoms_like_it_with_itself": 1, "bond_lengths_ang": {"O": [1.9], "Cl": [2.33, 2.38, 2.4], "surface O": [2.31]}, "height_over_the_clean_face's_outermost_heavy_atom_ang": 2.2, "binding_energy_eV": {"r²SCAN": 23.05, "HSE06": 23.06, "PBEsol": 22.63}, "shifts": [{"from": "free HfCl4's Hf bonded to 4 Cl", "eV": {"r²SCAN": -1.22, "HSE06": -1.21, "PBEsol": -1.26}, "initial-state_part_in_r²SCAN_eV": -0.66, "final-state_part_in_r²SCAN_eV": -0.56}], "in_r²SCAN": {"bader_charge_without_and_with_the_hole_e": [2.47, 2.53], "species'_gain_of_bader_electrons_with_the_hole": 0.13, "correction_for_the_hole's_images_already_included_eV": 2.31}}, {"line": "Si 2p3/2", "atom": "Si2", "which_is": "Si in Cl3H2HfO3Si, bonded to 3 O, and to O of the surface", "atoms_like_it_with_itself": 1, "bond_lengths_ang": {"O": [1.61, 1.63, 1.63], "surface O": [1.61]}, "height_over_the_clean_face's_outermost_heavy_atom_ang": 1.1, "binding_energy_eV": {"r²SCAN": 108.27, "HSE06": 108.31, "PBEsol": 108.04}, "shifts": [{"from": "the substrate's own line", "eV": {"r²SCAN": -0.38, "HSE06": -0.38, "PBEsol": -0.36}, "initial-state_part_in_r²SCAN_eV": -0.51, "final-state_part_in_r²SCAN_eV": 0.13}, {"from": "free SiCl4's Si bonded to 4 Cl", "eV": {"r²SCAN": -1.93, "HSE06": -1.97, "PBEsol": -1.94}, "initial-state_part_in_r²SCAN_eV": -1.95, "final-state_part_in_r²SCAN_eV": 0.02}], "in_r²SCAN": {"bader_charge_without_and_with_the_hole_e": [3.22, 3.48], "species'_gain_of_bader_electrons_with_the_hole": 0.21, "correction_for_the_hole's_images_already_included_eV": 2.2}}, {"line": "Cl 2p3/2", "atom": "Cl3", "which_is": "Cl in Cl3H2HfO3Si, bonded to Hf", "atoms_like_it_with_itself": 3, "bond_lengths_ang": {"Hf": [2.38]}, "height_over_the_clean_face's_outermost_heavy_atom_ang": 2.6, "binding_energy_eV": {"r²SCAN": 204.54, "HSE06": 204.57, "PBEsol": 204.55}, "shifts": [{"from": "free HfCl4's Cl bonded to Hf", "eV": {"r²SCAN": -1.59, "HSE06": -1.58, "PBEsol": -1.59}, "initial-state_part_in_r²SCAN_eV": -1.01, "final-state_part_in_r²SCAN_eV": -0.58}], "in_r²SCAN": {"bader_charge_without_and_with_the_hole_e": [-0.64, 0.09], "species'_gain_of_bader_electrons_with_the_hole": 0.08, "range_of_the_like_atoms'_initial-state_shifts_from_this_one_eV": [-0.07, 0.27], "correction_for_the_hole's_images_already_included_eV": 2.31}}, {"line": "O 1s", "atom": "O4", "which_is": "O in Cl3H2HfO3Si, bonded to H and Si", "atoms_like_it_with_itself": 2, "bond_lengths_ang": {"H": [0.98], "Si": [1.63]}, "hydrogen_bonds": ["accepted from O, 1.93 Å from the H", "donated to O, 1.71 Å from the H"], "height_over_the_clean_face's_outermost_heavy_atom_ang": 1.2, "binding_energy_eV": {"r²SCAN": 537.95, "HSE06": 537.94, "PBEsol": 537.93}, "shifts": [{"from": "the substrate's own line", "eV": {"r²SCAN": -0.03, "HSE06": -0.01, "PBEsol": -0.02}, "initial-state_part_in_r²SCAN_eV": -0.35, "final-state_part_in_r²SCAN_eV": 0.32}, {"from": "free H2O's O bonded to 2 H", "eV": {"r²SCAN": -1.95, "HSE06": -1.96, "PBEsol": -1.97}, "initial-state_part_in_r²SCAN_eV": 0.23, "final-state_part_in_r²SCAN_eV": -2.18}], "in_r²SCAN": {"bader_charge_without_and_with_the_hole_e": [-1.51, -0.87], "species'_gain_of_bader_electrons_with_the_hole": 0.13, "range_of_the_like_atoms'_initial-state_shifts_from_this_one_eV": [0.0, 0.11], "correction_for_the_hole's_images_already_included_eV": 2.18}}, {"line": "O 1s", "atom": "O5", "which_is": "O in Cl3H2HfO3Si, bonded to Si and Hf", "atoms_like_it_with_itself": 1, "bond_lengths_ang": {"Si": [1.63], "Hf": [1.9]}, "height_over_the_clean_face's_outermost_heavy_atom_ang": 1.9, "binding_energy_eV": {"r²SCAN": 537.26, "HSE06": 537.24, "PBEsol": 537.29}, "shifts": [{"from": "the substrate's own line", "eV": {"r²SCAN": -0.71, "HSE06": -0.71, "PBEsol": -0.65}, "initial-state_part_in_r²SCAN_eV": -0.17, "final-state_part_in_r²SCAN_eV": -0.54}, {"from": "free H2O's O bonded to 2 H", "eV": {"r²SCAN": -2.64, "HSE06": -2.66, "PBEsol": -2.61}, "initial-state_part_in_r²SCAN_eV": 0.41, "final-state_part_in_r²SCAN_eV": -3.05}], "in_r²SCAN": {"bader_charge_without_and_with_the_hole_e": [-1.41, -0.81], "species'_gain_of_bader_electrons_with_the_hole": 0.1, "correction_for_the_hole's_images_already_included_eV": 2.26}}, {"line": "O 1s", "atom": "O6", "which_is": "surface O bonded to H and Si, and to Hf of the species", "atoms_like_it_with_itself": 1, "bond_lengths_ang": {"H": [0.97], "Si": [1.67], "species Hf": [2.31]}, "height_over_the_clean_face's_outermost_heavy_atom_ang": 0.1, "binding_energy_eV": {"r²SCAN": 539.37, "HSE06": 539.38, "PBEsol": 539.25}, "shifts": [{"from": "the substrate's own line", "eV": {"r²SCAN": 1.4, "HSE06": 1.43, "PBEsol": 1.3}, "initial-state_part_in_r²SCAN_eV": 1.33, "final-state_part_in_r²SCAN_eV": 0.07}], "in_r²SCAN": {"bader_charge_without_and_with_the_hole_e": [-1.48, null], "correction_for_the_hole's_images_already_included_eV": 2.14}}, {"line": "O 1s", "atom": "O7", "which_is": "surface O bonded to Si, and to Si of the species", "atoms_like_it_with_itself": 1, "bond_lengths_ang": {"Si": [1.6], "species Si": [1.61]}, "height_over_the_clean_face's_outermost_heavy_atom_ang": -0.4, "binding_energy_eV": {"r²SCAN": 537.84, "HSE06": 537.8, "PBEsol": 537.81}, "shifts": [{"from": "the substrate's own line", "eV": {"r²SCAN": -0.13, "HSE06": -0.15, "PBEsol": -0.13}, "initial-state_part_in_r²SCAN_eV": -0.19, "final-state_part_in_r²SCAN_eV": 0.06}], "in_r²SCAN": {"bader_charge_without_and_with_the_hole_e": [-1.63, -0.9], "correction_for_the_hole's_images_already_included_eV": 2.09}}], "agreement_of_the_functionals": {"shifts_whose_sign_they_agree_on": 9, "shifts_whose_sign_they_disagree_on": 0, "other_shifts_within_0.1_eV_of_zero_in_one_or_more": 1, "their_mean_span": "0.04 eV, or 3% of the shifts' mean size"}, "clean_face's_top_atoms'_binding_energies_in_r²SCAN_eV": ["O bonded to H and Si, 0.3 Å deep: 538.52", "Si bonded to 4 O, 1.4 Å deep: 108.74", "O bonded to 2 Si, 1.3 Å deep: 538.13", "Si bonded to 4 O, 1.8 Å deep: 108.64", "O bonded to 2 Si, 1.9 Å deep: 538.04", "Si bonded to 4 O, 2.3 Å deep: 108.73", "O bonded to 2 Si, 2.9 Å deep: 537.98", "Si bonded to 4 O, 2.9 Å deep: 108.63"], "structure": {"about": "In Å, with z along the outward normal. The atoms with lines are numbered, and the rest of the species and the slab's nearest atoms follow.", "cell_ang": [[12.857, 0.0, 0.0], [-2.052, 12.692, 0.0], [0.0, 0.0, 23.0]], "atoms": ["Hf1 0.00 0.00 0.00", "Si2 -3.26 -0.63 -1.06", "Cl3 1.10 -2.06 0.46", "O4 -4.21 0.69 -1.02", "O5 -1.84 -0.32 -0.30", "O6 0.79 -0.66 -2.07", "O7 -2.83 -1.03 -2.56", "H -3.72 1.51 -1.29", "O -4.05 -1.88 -0.43", "H -4.50 -1.78 0.41", "Cl 0.03 0.79 2.19", "Cl 0.42 2.14 -1.00", "H 0.99 -1.61 -2.01", "Si -2.86 -1.67 -4.02", "Si 1.05 0.03 -3.57", "O -2.70 2.69 -1.99", "H -5.78 1.47 -1.82", "H -1.84 2.67 -1.53", "O -2.26 -0.57 -5.05", "O -1.94 -3.00 -4.06", "O -0.27 0.85 -3.94", "O 1.24 -1.18 -4.62", "O -4.34 -2.13 -4.46", "O 2.35 0.97 -3.50", "O -6.31 2.03 -2.43", "Si -2.61 3.25 -3.52", "Si -1.47 0.85 -5.02", "O -5.64 0.08 -4.08", "H 1.96 -4.12 -2.08", "O 1.13 -4.02 -2.55", "O -2.46 2.05 -4.60", "Si -5.81 -1.47 -4.51"]}, "run_times": ["the ground state of a slab in VASP, in PBEsol and then r²SCAN and then HSE06, with its answer to a field (121 atoms): 1,487 s on 16 vCPUs (AMD EPYC).", "a core hole of a slab in VASP, in PBEsol and then r²SCAN and then HSE06, 7 runs (121 atoms): 714 to 1,375 s each on 16 vCPUs (AMD EPYC, Intel Xeon)."]}